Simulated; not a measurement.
{"formula": "ScCrF6", "space_group": "Fm-3m", "property": "phonon spectrum", "method": {"name": "harmonic phonons by finite displacements in r²SCAN+U", "program": "Our DFT code for the forces and phonopy 4.13 for the interpolation, with our own scripts for the force constants and sums", "known_error": "In our tests of r²SCAN, 11 of 136 crystals with a measured structure had an imaginary mode, and in 7 crystals whose lowest mode was at 20i to 73i cm⁻¹, VASP's lay within 9 cm⁻¹ of it."}, "notes": ["The force constants are from frozen waves at 4 distinct wavevectors, on a superlattice that is at least 11 Å across.", "Its magnetic state has less symmetry than its space group, as has any distortion that comes with it, which can split modes, and where it makes two kinds of one named point, the softer is listed.", "The LO–TO splitting is from Born charges and ε∞ found by perturbation theory in our DFT code with PBEsol+U, on the crystal as relaxed in PBEsol+U, with a U of 2.8 eV on Cr, so the longitudinal modes and the highest frequency are less sure than the rest.", "The optical frequencies at Γ are without the shift of the longitudinal modes.", "The zone's boundary is listed only where a wave doubles the cell.", "The dispersion's lines are in the reciprocal axes of the conventional cell, and run from Γ up to the wave that doubles the primitive cell. A point with * is interpolated, which is least sure for the lowest branches, and can make a real mode imaginary. At ζ = 0 the longitudinal modes have their shift for that direction. The moments make some equivalent directions unlike. Each line is only one of those, and its indices don't say which.", "A negative frequency is an imaginary one.", "The remaining notes are on the crystal's structure and ground state.", "In our tests on five chlorides and bromides, the gap in r²SCAN with a U was up to 1.5 eV too narrow. We have tested no fluoride, whose gap may be several eV too narrow.", "r²SCAN+U can choose the wrong magnetic order, or give one to a crystal that really has none."], "caution": "Some of these results are doubtful; see the notes after them.", "structure": {"cell": {"a": 7.832}, "sites": [["Sc", "4a", 0, 0, 0], ["Cr", "4b", 0.5, 0.5, 0.5], ["F", "24e", 0.2567, 0, 0]], "relaxed_in": "r²SCAN+U (U = 1 eV on Cr)", "starting_structure": "a calculated one, made by putting other elements into a structure from the Materials Project or the Crystallography Open Database and relaxing it with the learned potential PET-OMat"}, "values": {"has_imaginary_modes": true, "most_imaginary_frequency_cm-1": -42, "most_imaginary_at": "Γ", "highest_frequency_cm-1": 703, "optical_frequencies_at_gamma_cm-1": [-42, -42, -42, 179, 179, 179, 243, 243, 243, 259, 259, 259, 402, 402, 402, 517, 517, 521, 521, 521, 675], "highest_longitudinal_frequency_at_gamma_cm-1": 703, "frequencies_at_zone_boundary_cm-1": {"X": [-42, 78, 78, 140, 160, 160, 183, 191, 191, 196, 196, 202, 222, 222, 263, 417, 417, 446, 518, 521, 521, 524, 623, 652], "L": [89, 98, 98, 127, 127, 151, 197, 217, 217, 218, 219, 219, 290, 290, 322, 322, 334, 347, 521, 521, 533, 533, 689, 693]}, "dispersion_cm-1": {"(ζ, 0, 0)": {"ζ = 0": [-42, -42, -42, 0, 0, 0, 179, 179, 179, 243, 243, 259, 259, 259, 280, 402, 402, 408, 517, 517, 521, 521, 675, 703], "ζ = 1/4*": [-42, 26, 26, 39, 39, 92, 179, 179, 180, 242, 243, 253, 253, 259, 292, 372, 406, 406, 518, 521, 522, 522, 676, 700], "ζ = 1/2*": [-41, 65, 65, 88, 89, 156, 181, 181, 181, 238, 238, 239, 239, 261, 288, 339, 413, 413, 520, 523, 523, 523, 672, 686], "ζ = 3/4*": [-41, 76, 76, 134, 134, 172, 182, 185, 185, 211, 216, 216, 229, 229, 262, 408, 417, 417, 519, 521, 522, 522, 652, 660], "ζ = 1": [-42, 78, 78, 140, 160, 160, 183, 191, 191, 196, 196, 202, 222, 222, 263, 417, 417, 446, 518, 521, 521, 524, 623, 652]}, "(ζ, ζ, 0)": {"ζ = 0": [-42, -42, -42, 0, 0, 0, 179, 179, 179, 243, 243, 259, 259, 259, 280, 402, 402, 408, 517, 517, 521, 521, 675, 703], "ζ = 1/4*": [21, 32, 51, 56, 90, 106, 174, 180, 187, 242, 247, 253, 254, 254, 294, 369, 380, 410, 516, 521, 523, 529, 678, 699], "ζ = 1/2*": [83, 94, 94, 97, 130, 166, 173, 182, 212, 218, 232, 238, 241, 282, 311, 319, 342, 426, 518, 522, 526, 531, 673, 686], "ζ = 3/4*": [53, 114, 124, 130, 138, 139, 185, 187, 190, 210, 215, 220, 234, 249, 250, 383, 394, 440, 517, 519, 525, 527, 645, 664], "ζ = 1": [-42, 78, 78, 140, 160, 160, 183, 191, 191, 196, 196, 202, 222, 222, 263, 417, 417, 446, 518, 521, 521, 524, 623, 652]}, "(ζ, ζ, ζ)": {"ζ = 0": [-42, -42, -42, 0, 0, 0, 179, 179, 179, 243, 243, 259, 259, 259, 280, 402, 402, 408, 517, 517, 521, 521, 675, 703], "ζ = 1/8*": [-27, -22, -21, 51, 51, 63, 176, 181, 181, 245, 245, 256, 256, 256, 284, 394, 394, 403, 516, 516, 525, 525, 677, 702], "ζ = 1/4*": [47, 55, 55, 96, 96, 121, 168, 187, 187, 248, 248, 248, 254, 254, 296, 373, 373, 389, 517, 517, 530, 530, 681, 699], "ζ = 3/8*": [76, 85, 86, 122, 122, 158, 169, 199, 199, 234, 235, 235, 272, 272, 315, 344, 344, 367, 519, 519, 533, 533, 686, 695], "ζ = 1/2": [89, 98, 98, 127, 127, 151, 197, 217, 217, 218, 219, 219, 290, 290, 322, 322, 334, 347, 521, 521, 533, 533, 689, 693]}}, "density_of_states": {"bin_width_cm-1": 40, "percent_of_modes": [1, 4, 10, 8, 12, 14, 10, 3, 4, 4, 5, 0, 7, 10, 0, 0, 6, 3], "percent_imaginary": 0.9}, "mean_frequency_cm-1": null, "zero_point_energy_meV_per_atom": null, "vibrational_entropy_J_per_K_mol_atoms": null, "isochoric_heat_capacity_J_per_K_mol_atoms": null}, "ground_state": {"method": "r²SCAN+U", "program": "our DFT code", "energy_above_hull_meV_per_atom": 7, "magnetic_order": "antiferromagnetic"}, "notes_on_the_results": {"notes": ["There are imaginary modes at 3 of the 4 wavevectors that were calculated. The lowest calculated mode is 42i cm⁻¹ at Γ. It has 100% of its kinetic energy on F. F moves furthest. So the crystal would distort at 0 K, unless zero-point motion prevents it. Heat can make such a structure stable, which harmonic phonons can't show.", "The sums over the modes don't count as values, since they need every mode to be real. With every imaginary mode, which is 0.9% of all, taken as a real one of the same size, the sums over the zone give a mean frequency of 302 cm⁻¹, a zero-point energy of 56.1 meV per atom, and at 298 K an entropy of 23.5 and a heat capacity of 20.4 J/(K·mol of atoms). The lowest gap in the spectrum runs from 446 to 515 cm⁻¹.", "The forces are those of its calculated antiferromagnetic order at 0 K.", "The remaining notes are on the crystal's structure and ground state.", "The crystal lies 7 meV per atom above another structure of this formula, one from our own calculations in space group R-3."]}, "run_times": {"this_property": ["Our DFT code, r²SCAN+U single point, 13 runs (16 atoms, 32 k-points, spin-polarised): 11 to 36 s each on 4 vCPUs (AMD EPYC), summing to 4.7 min.", "Our DFT code, r²SCAN+U single point, 12 runs (32 atoms, 16 k-points, spin-polarised): 13 to 18 s each on 16 vCPUs (AMD EPYC), summing to 2.9 min.", "Our DFT code, PBEsol+U single point, 2 runs (16 atoms, spin-polarised): 5 s (36 k-points) and 12 s (150 k-points) on 4 vCPUs (AMD EPYC).", "Our DFT code, PBEsol+U relaxation (16 atoms, 36 k-points, spin-polarised, 5 steps): 14 s on 4 vCPUs (AMD EPYC).", "Our DFT code, PBEsol+U single point with band energies (16 atoms, 150 k-points, bands at 48 k-points, spin-polarised): 10 s on 16 vCPUs (AMD EPYC).", "Our DFT code, PBEsol+U single point with band energies (16 atoms, 150 k-points, bands at 20 k-points, spin-polarised): 19 s on 4 vCPUs (AMD EPYC).", "Our DFT code, PBEsol+U DFPT permittivity and Born charges with their ground state (16 atoms, 36 k-points, further k-points of its own for the field's response, spin-polarised): 12 s on 16 vCPUs (AMD EPYC).", "phonopy, phonon spectrum and thermal properties from given force constants (8 atoms): 3 s on 4 vCPUs (Intel Xeon).", "phonopy, phonon density of states from given force constants (8 atoms): 2 s on 4 vCPUs (Intel Xeon).", "phonopy, phonon dispersion from given force constants (8 atoms): 2 s on 4 vCPUs (Intel Xeon).", "Together these used 75 vCPU-minutes."]}}